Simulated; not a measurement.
{"formula": "La3Ag5Zn6", "space_group": "Immm", "property": "plasma frequency and Fermi velocity", "method": {"name": "r²SCAN", "program": "The DFT code and BoltzTraP2 26.3.1", "known_error": "In our tests on 28 metals, its plasma frequencies missed the measured ones by 13% in the median and were mostly too high, most of all in the magnets Fe and FeSn, at 1.7 and 2.6 times the measured."}, "notes": ["BoltzTraP2 interpolated the bands from 901 irreducible k-points. The sums over the Fermi surface are at 300 K, without spin–orbit coupling. The plasma frequency is Drude's, unscreened. All electrons are taken to have one mean free path λ, which isn't calculated. Correlations that make electrons heavier are left out."], "structure": {"cell": {"a": 4.497, "b": 9.479, "c": 13.478}, "sites": [["La", "2a", 0, 0, 0], ["La", "4i", 0, 0, 0.2999], ["Ag", "2d", 0.5, 0, 0.5], ["Ag", "8l", 0, 0.3503, 0.3354], ["Zn", "4h", 0, 0.1939, 0.5], ["Zn", "8l", 0, 0.2891, 0.1275]], "relaxed_in": "r²SCAN", "starting_structure": "a calculated one from the Alexandria database"}, "values": {"plasma_frequency_eV": 3.49, "rms_fermi_velocity_1e5_m_per_s": 4.47, "resistivity_times_mean_free_path_1e-16_ohm_m2": 19.7, "lowest_plasma_frequency_eV": 3.03, "highest_plasma_frequency_eV": 4.25, "resistivity_times_mean_free_path_along_best_axis_1e-16_ohm_m2": 14.0, "resistivity_times_mean_free_path_along_worst_axis_1e-16_ohm_m2": 25.0}, "ground_state": {"method": "r²SCAN", "program": "dft", "energy_above_hull_meV_per_atom": 35, "magnetic_order": "none"}, "notes_on_the_results": {"notes": ["The plasma frequency is 4.25 eV along a, 3.06 along c and 3.03 along b, with a root mean square of 3.49. On their own k-mesh, these sums have 0.48 states per eV and atom at the Fermi level.", "The resistivity times λ is 14.0 × 10⁻¹⁶ Ω m² along a, 24.2 along b and 25.0 along c, with a harmonic mean of 19.7."]}, "run_times": {"this_property": ["r²SCAN single point with band energies, 7 runs (14 atoms, 144 k-points): from 21 s (bands at 54 k-points) to 1.7 min (bands at 901 k-points) on 16 vCPUs (Intel Xeon), summing to 6.3 min.", "BoltzTraP2, band interpolation and Boltzmann transport, 4 runs (14 atoms, 9 bands): from 4 s (54 irreducible k-points) to 6 s (901 irreducible k-points) on 4 vCPUs, summing to 18 s.", "Together these used 1.7 vCPU-hours."]}}